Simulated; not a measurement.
{"formula": "La2CuAg", "space_group": "Pmn2_1", "property": "optical response and colour of a metal", "method": {"name": "r²SCAN", "program": "dft", "known_error": "In our tests on 21 metals, its reflectance near 633 nm missed the measured one by 4 percentage points in the median, but by 19 to 28 in copper, TiN and AuAl₂, and in an earlier test by 38 in VN."}, "notes": ["The spectrum is that of independent particles, without local fields or spin–orbit coupling. The free electrons' damping isn't calculated, but taken as 0.1 eV. The transitions between bands are smeared by 0.1 eV, and their lifetimes, which would smooth peaks and dips, are left out.", "A reflectance is a flat surface's at normal incidence, and the colour is that of its mirror reflection in daylight. They and ε are means over polarisations. The film is free-standing and has that mean ε, and the sunlight is AM1.5G. The sphere is far smaller than the wavelength, and a value for a range is a mean over photon energy. The dip is the lowest clear local minimum from 390 to 750 nm, and its place is only rough.", "r²SCAN puts the filled d bands of Cu and Ag too high, so any transitions from them begin too low, in a true metal by some tenths of an eV. r²SCAN misplaces the f levels of La, so the transitions from or to them are unreliable.", "The lowest plasmon is taken as the first energy at which ε₁ rises through zero with an ε₂ under 2, or under 5 if that zero is sharp. The strongest peak of energy loss can lie far higher. Over 8 eV ε₁ often grazes zero, so the plasmon can be many eV wide, and another zero could have counted. Its energy hasn't been tested against measurement."], "structure": {"cell": {"a": 4.804, "b": 7.702, "c": 5.799}, "sites": [["La", "2a", 0, 0.072, 0], ["La", "2a", 0, 0.5699, 0.2668], ["Cu", "2a", 0, 0.2142, 0.5034], ["Ag", "2a", 0, 0.7148, 0.768]], "relaxed_in": "r²SCAN", "starting_structure": "a calculated one from the Open Quantum Materials Database"}, "values": {"unscreened_plasma_energy_of_free_electrons_eV": 2.43, "least_unscreened_plasma_energy_over_polarisations_eV": 2.03, "polarisation_of_plasmon_and_onset": "along b", "lowest_plasmon_eV": 10.98, "interband_onset_eV": null, "reflectance_percent": {"450 nm": 48, "550 nm": 58, "633 nm": 63, "650 nm": 64}, "permittivity_at_633_nm": {"ε1": -8.3, "ε2": 13}, "dip_in_reflectance": {"wavelength_nm": 400, "reflectance_percent": 38}, "interband_ε2": {"0.5 eV": 71, "0.75 eV": 59, "1 eV": 45, "1.25 eV": 42, "1.5 eV": 27, "2 eV": 13, "3 eV": 6.5, "5 eV": 4.2}, "plasmonic_quality_−ε1/ε2_at_633_nm": 0.64, "colour_CIELAB": {"L*": 81, "a*": 1, "b*": 10, "C*": 10}, "sunlight_absorbed_by_an_opaque_piece_percent": 38, "daylight_through_a_10_nm_film_percent": 35, "width_of_hyperbolic_range_eV": 0.0, "absorption_of_a_small_sphere_in_water_um2_per_um3": {"400 to 700 nm": 26, "700 to 1350 nm": 4.5}, "mean_interband_ε2_from_800_to_2500_nm": 48}, "ground_state": {"method": "r²SCAN", "program": "dft", "energy_above_hull_meV_per_atom": 20, "magnetic_order": "none"}, "notes_on_the_results": {"notes": ["The free electrons' plasma energy is 2.43 eV (2.0 along a, 2.9 along b and 2.3 along c). The plasmon is given for light polarised along b, where the crystal conducts best. That polarisation's ε₁ first rises through zero at 5.90 eV, but with an ε₂ of 4.1 that is too damped to count as a plasmon. With such a loss a zero counts only if its width is under a fifth of its energy, and this one's width is more than that energy. The lowest zero that is sharp, or has little loss, is the plasmon at 10.98 eV.", "Up to 8 eV, the mean ε₂ of the transitions between bands has local peaks of 9.6 at 3.6 eV and 4.7 at 6.4 eV. For light polarised along b, the ε₂ of the transitions between bands is already over 1 at 0.3 eV, the lowest energy that is looked at, so no onset is given. A clear window, in which it stays under 1 just above the plasmon, is looked for only where the plasmon lies under 5 eV.", "At 633 nm, by axis, ε is −3.5 + 12i along a, −12 + 11i along b and −9.9 + 16i along c. Depending on the polarisation, it reflects 52% along a, 70% along b and 65% along c, a contrast of 18 points.", "Between 0.5 and 5 eV, a small sphere of it in water absorbs with its most prominent peak at 2.96 eV, where its cross-section for each volume is 38 μm² per μm³ and ε is −5.3 + 7.0i for the polarisation that absorbs most. By 5 eV that cross-section has risen further, to 111. The sphere's plasmon needs ε₁ near −3.5 and a small ε₂.", "From 2.80 eV to 3.74 eV, ε₁ is negative for one polarisation and positive for another, and that is the widest of several such stretches. But to count as hyperbolic it has to be larger in size than ε₂ in both, and no such range is 0.05 eV wide. Within that stretch it comes nearest at 3.05 eV, where ε is 3.0 + 5.5i along a, −0.59 + 7.6i along b and −3.7 + 7.1i along c."]}, "run_times": {"this_property": ["r²SCAN single point with independent-particle optics (8 atoms, 280 k-points, 140-point k-mesh for the optics, 169 bands, k·p interpolation between the k-points): 2.5 min on 4 vCPUs (AMD EPYC)."]}}